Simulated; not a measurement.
{"formula": "AgSbSeS", "space_group": "R3m", "property": "spin–orbit splittings at the band edges", "method": {"name": "r²SCAN with spin–orbit coupling", "program": "dft", "known_error": "In our tests on 11 semiconductors with no atom heavier than tellurium, r²SCAN's split-off energies were typically 5% under the measured ones (in Carrier and Wei, arXiv:cond-mat/0403409), while its gaps are usually too narrow, and its spin splittings have had only one test against measurement (Sakano et al., arXiv:1205.3005)."}, "notes": ["The bands, and so the gap, were made self-consistent with spin–orbit coupling, with no atom moved.", "Coordinates of k are in the reciprocal axes of the conventional cell.", "The remaining notes are on the crystal's structure and ground state.", "r²SCAN+rVV10 puts Cu's and Ag's filled d levels too high, so such a compound's gap is typically 0.6 to 1.1 eV too narrow, and can close.", "With spin–orbit coupling a gap in r²SCAN+rVV10 is usually too narrow, so it needn't be nearer the real one than the gap without."], "caution": "The crystal's structure or ground state is in some doubt; see the notes after the results.", "structure": {"cell": {"a": 4.585, "c": 17.434}, "sites": [["Ag", "3a", 0, 0, 0], ["Sb", "3a", 0, 0, 0.4993], ["Se", "3a", 0, 0, 0.3542], ["S", "3a", 0, 0, 0.8477]], "relaxed_in": "r²SCAN+rVV10", "starting_structure": "a calculated one from the Alexandria database"}, "values": {"r²SCAN_gap_without_the_coupling_eV": 1.34, "r²SCAN_gap_with_the_coupling_eV": 1.18, "valence_top_at": "near k = (0.33, 0.33, 0.01)", "conduction_bottom_at": "near k = (0, 0.03, 0.01)", "valence_spin_splitting_meV": 46, "conduction_spin_splitting_meV": 20, "conduction_spin_splitting_coefficient_α_eV_Å": 0.22}, "ground_state": {"method": "r²SCAN+rVV10", "program": "dft", "energy_above_hull_meV_per_atom": 124, "magnetic_order": "none"}, "notes_on_the_results": {"notes": ["Without the coupling, neither edge is a threefold level that lies clear of the other bands, so no split-off energy is given.", "Spins at the valence edge: the band's two branches lie 46 meV apart. The edge is a valley away from the k-points at which time reversal makes them meet, so it has no linear coefficient. Of such points the band comes nearest to the edge at Γ, 29 meV lower, near which its branches part by 2αk, with α of 0.10 eV Å along [0 0 1] and next to nothing across it.", "Spins at the conduction edge: the band's two branches lie 20 meV apart. The edge lies 0.044 Å⁻¹ from Γ, where time reversal makes them meet, and 4.6 meV lower than the band there. Near Γ they part by 2αk, with a linear coefficient α of 0.22 eV Å across [0 0 1] and next to nothing along it. The two branches carry next to no spin.", "The remaining notes are on the crystal's structure and ground state.", "Another structure of this formula, one from the Materials Project in space group P4/mmm, lies 33 meV per atom below the crystal."]}, "run_times": {"this_property": ["r²SCAN single point, 2 runs (4 atoms): 6 s (108 k-points) and 12 s (432 k-points) on 4 vCPUs (AMD EPYC).", "r²SCAN single point with band energies, 2 runs (4 atoms, 108 k-points): 10 s (bands at 92 k-points) and 12 s (bands at 45 k-points) on 4 vCPUs (AMD EPYC).", "r²SCAN+SOC single point with band energies (4 atoms, 108 k-points, with a search for the band edges over many further k-points): 11 s on 16 vCPUs (AMD EPYC).", "Together these used 5.6 vCPU-minutes."]}}